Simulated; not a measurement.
{"series": "Core levels after adsorption of the chlorosilanes on bare RuAl(110)", "what_changes": "the number of Cl", "about": "These values are gathered from the members' own records, and the series may have further members that aren't given here. A pair of members is compared in the methods that have both. The methods disagree on it if two put it in opposite orders, each by more than any stated margin, and it's otherwise too close to tell if one is within that margin. Signs are counted likewise. A percentage is null where the mean size is within the margin. Agreement between methods doesn't show that they're right.", "quantities": [{"quantity": "Si 2p3/2 binding energy from the Fermi level, in eV", "methods_and_checks": ["Plane-wave PAW DFT in VASP 6.6.1, as the difference of total energies with and without a core hole, corrected on a surface for the hole's periodic images. Each functional takes the same structure, which r²SCAN+rVV10 in our DFT code relaxed, mostly from a learned potential's proposal. Each element's binding energies are tied to one measured line, so the functionals' agreement on their size shows little, and it's their changes between members that test them. The runs have a frozen core, and on our test molecules r²SCAN's 2p shifts of Al, Si, P and S were on average 6 to 7% larger than all-electron PySCF's, by up to 0.6 eV, and some metals' were off by as large a share or more. A small shift whose initial- and final-state parts nearly cancel can be off by a larger one. A member with unlike atoms of an element gives the sort that its note names. Unless the quantity names an element, that atom can be of another element from one member to the next, as the one that binds comes first. Outside metals each face has its own zero, its vacuum level, so a change of binding energy between faces includes that of their potentials, and spectra wouldn't show it as it stands. Members can differ in their site and coverage, and their own records have the known errors."], "members": [{"member": "SiH2Cl2", "note": "2p3/2 of Si in SiH2Cl2, bonded to 2 H and 2 Cl; its sort is unchecked against measurements", "r²SCAN": 102.48, "RPBE": 102.29, "PBEsol": 102.23}, {"member": "SiHCl3", "note": "2p3/2 of Si in SiHCl3, bonded to H and 3 Cl; its sort is unchecked against measurements", "r²SCAN": 103.02, "RPBE": 102.79, "PBEsol": 102.74}, {"member": "SiCl4", "note": "2p3/2 of Si in SiCl4, bonded to 4 Cl; its sort is unchecked against measurements", "r²SCAN": 103.48, "RPBE": 103.17, "PBEsol": 103.15}], "agreement": {"margin": 0.1, "all methods": {"on_each_member's_sign": {"agree": 3, "disagree": 0}, "on_each_pair's_order": {"agree": 3, "disagree": 0}}, "RPBE against r²SCAN": {"on_each_member's_sign": {"agree": 3, "disagree": 0}, "on_each_pair's_order": {"agree": 3, "disagree": 0}, "mean_difference": -0.243, "mean_absolute_difference_as_percent_of_the_mean_size": 0.2, "mean_absolute_difference_in_changes_between_members_as_percent_of_their_mean_size": 12.0}, "PBEsol against r²SCAN": {"on_each_member's_sign": {"agree": 3, "disagree": 0}, "on_each_pair's_order": {"agree": 3, "disagree": 0}, "mean_difference": -0.287, "mean_absolute_difference_as_percent_of_the_mean_size": 0.3, "mean_absolute_difference_in_changes_between_members_as_percent_of_their_mean_size": 8.0}}}, {"quantity": "shift of the named atom's line from the free molecule's, in eV", "methods_and_checks": ["Plane-wave PAW DFT in VASP 6.6.1, as the difference of total energies with and without a core hole, corrected on a surface for the hole's periodic images. Each functional takes the same structure, which r²SCAN+rVV10 in our DFT code relaxed, mostly from a learned potential's proposal. Each element's binding energies are tied to one measured line, so the functionals' agreement on their size shows little, and it's their changes between members that test them. The runs have a frozen core, and on our test molecules r²SCAN's 2p shifts of Al, Si, P and S were on average 6 to 7% larger than all-electron PySCF's, by up to 0.6 eV, and some metals' were off by as large a share or more. A small shift whose initial- and final-state parts nearly cancel can be off by a larger one. A member with unlike atoms of an element gives the sort that its note names. Unless the quantity names an element, that atom can be of another element from one member to the next, as the one that binds comes first. Outside metals each face has its own zero, its vacuum level, so a change of binding energy between faces includes that of their potentials, and spectra wouldn't show it as it stands. Members can differ in their site and coverage, and their own records have the known errors."], "members": [{"member": "SiH2Cl2", "note": "2p3/2 of Si in SiH2Cl2, bonded to 2 H and 2 Cl; counted from free SiH2Cl2's Si bonded to 2 H and 2 Cl; its sort is unchecked against measurements", "r²SCAN": -1.63, "RPBE": -1.82, "PBEsol": -1.71}, {"member": "SiHCl3", "note": "2p3/2 of Si in SiHCl3, bonded to H and 3 Cl; counted from free SiHCl3's Si bonded to H and 3 Cl; its sort is unchecked against measurements", "r²SCAN": -1.78, "RPBE": -1.95, "PBEsol": -1.84}, {"member": "SiCl4", "note": "2p3/2 of Si in SiCl4, bonded to 4 Cl; counted from free SiCl4's Si bonded to 4 Cl; its sort is unchecked against measurements", "r²SCAN": -1.98, "RPBE": -2.16, "PBEsol": -2.03}], "agreement": {"margin": 0.1, "all methods": {"on_each_member's_sign": {"agree": 3, "disagree": 0}, "on_each_pair's_order": {"agree": 3, "disagree": 0}}, "RPBE against r²SCAN": {"on_each_member's_sign": {"agree": 3, "disagree": 0}, "on_each_pair's_order": {"agree": 3, "disagree": 0}, "mean_difference": -0.18, "mean_absolute_difference_as_percent_of_the_mean_size": 10.0, "mean_absolute_difference_in_changes_between_members_as_percent_of_their_mean_size": 5.7}, "PBEsol against r²SCAN": {"on_each_member's_sign": {"agree": 3, "disagree": 0}, "on_each_pair's_order": {"agree": 3, "disagree": 0}, "mean_difference": -0.0633, "mean_absolute_difference_as_percent_of_the_mean_size": 3.5, "mean_absolute_difference_in_changes_between_members_as_percent_of_their_mean_size": 8.6}}}, {"quantity": "Cl 2p3/2 binding energy from the Fermi level, in eV", "methods_and_checks": ["Plane-wave PAW DFT in VASP 6.6.1, as the difference of total energies with and without a core hole, corrected on a surface for the hole's periodic images. Each functional takes the same structure, which r²SCAN+rVV10 in our DFT code relaxed, mostly from a learned potential's proposal. Each element's binding energies are tied to one measured line, so the functionals' agreement on their size shows little, and it's their changes between members that test them. The runs have a frozen core, and on our test molecules r²SCAN's 2p shifts of Al, Si, P and S were on average 6 to 7% larger than all-electron PySCF's, by up to 0.6 eV, and some metals' were off by as large a share or more. A small shift whose initial- and final-state parts nearly cancel can be off by a larger one. A member with unlike atoms of an element gives the sort that its note names. Unless the quantity names an element, that atom can be of another element from one member to the next, as the one that binds comes first. Outside metals each face has its own zero, its vacuum level, so a change of binding energy between faces includes that of their potentials, and spectra wouldn't show it as it stands. Members can differ in their site and coverage, and their own records have the known errors."], "members": [{"member": "SiH2Cl2", "note": "2p3/2 of Cl in SiH2Cl2, bonded to Si, and to Ru of the surface; its sort is unchecked against measurements", "r²SCAN": 200.63, "RPBE": 200.56, "PBEsol": 200.53}, {"member": "SiHCl3", "note": "2p3/2 of Cl in SiHCl3, bonded to Si, and to Ru of the surface; its sort is unchecked against measurements", "r²SCAN": 200.66, "RPBE": 200.59, "PBEsol": 200.55}, {"member": "SiCl4", "note": "2p3/2 of Cl in SiCl4, bonded to Si, and to Ru of the surface; its sort is unchecked against measurements", "r²SCAN": 200.73, "RPBE": 200.62, "PBEsol": 200.6}], "agreement": {"margin": 0.1, "all methods": {"on_each_member's_sign": {"agree": 3, "disagree": 0}, "on_each_pair's_order": {"agree": 0, "disagree": 0, "too_close_to_tell": 3}}, "RPBE against r²SCAN": {"on_each_member's_sign": {"agree": 3, "disagree": 0}, "on_each_pair's_order": {"agree": 0, "disagree": 0, "too_close_to_tell": 3}, "mean_difference": -0.0833, "mean_absolute_difference_as_percent_of_the_mean_size": 0.0, "mean_absolute_difference_in_changes_between_members_as_percent_of_their_mean_size": null}, "PBEsol against r²SCAN": {"on_each_member's_sign": {"agree": 3, "disagree": 0}, "on_each_pair's_order": {"agree": 0, "disagree": 0, "too_close_to_tell": 3}, "mean_difference": -0.113, "mean_absolute_difference_as_percent_of_the_mean_size": 0.1, "mean_absolute_difference_in_changes_between_members_as_percent_of_their_mean_size": null}}}, {"quantity": "shift from the substrate's own line, of a surface atom that the species has changed, in eV", "methods_and_checks": ["Plane-wave PAW DFT in VASP 6.6.1, as the difference of total energies with and without a core hole, corrected on a surface for the hole's periodic images. Each functional takes the same structure, which r²SCAN+rVV10 in our DFT code relaxed, mostly from a learned potential's proposal. Each element's binding energies are tied to one measured line, so the functionals' agreement on their size shows little, and it's their changes between members that test them. The runs have a frozen core, and on our test molecules r²SCAN's 2p shifts of Al, Si, P and S were on average 6 to 7% larger than all-electron PySCF's, by up to 0.6 eV, and some metals' were off by as large a share or more. A small shift whose initial- and final-state parts nearly cancel can be off by a larger one. A member with unlike atoms of an element gives the sort that its note names. Unless the quantity names an element, that atom can be of another element from one member to the next, as the one that binds comes first. Outside metals each face has its own zero, its vacuum level, so a change of binding energy between faces includes that of their potentials, and spectra wouldn't show it as it stands. Members can differ in their site and coverage, and their own records have the known errors."], "members": [{"member": "SiH2Cl2", "note": "3d5/2 of surface Ru bonded to 6 Al and 4 Ru, and to Cl of the species; its sort is unchecked against measurements", "r²SCAN": 0.0, "RPBE": -0.01, "PBEsol": 0.02}, {"member": "SiHCl3", "note": "3d5/2 of surface Ru bonded to 6 Al and 4 Ru, and to Cl of the species; its sort is unchecked against measurements", "r²SCAN": 0.01, "RPBE": 0.0, "PBEsol": 0.03}, {"member": "SiCl4", "note": "3d5/2 of surface Ru bonded to 6 Al and 4 Ru, and to Cl of the species; its sort is unchecked against measurements", "r²SCAN": -0.01, "RPBE": -0.02, "PBEsol": 0.0}], "agreement": {"margin": 0.1, "all methods": {"on_each_member's_sign": {"agree": 0, "disagree": 0, "too_close_to_tell": 3}, "on_each_pair's_order": {"agree": 0, "disagree": 0, "too_close_to_tell": 3}}, "RPBE against r²SCAN": {"on_each_member's_sign": {"agree": 0, "disagree": 0, "too_close_to_tell": 3}, "on_each_pair's_order": {"agree": 0, "disagree": 0, "too_close_to_tell": 3}, "mean_difference": -0.01, "mean_absolute_difference_as_percent_of_the_mean_size": null, "mean_absolute_difference_in_changes_between_members_as_percent_of_their_mean_size": null}, "PBEsol against r²SCAN": {"on_each_member's_sign": {"agree": 0, "disagree": 0, "too_close_to_tell": 3}, "on_each_pair's_order": {"agree": 0, "disagree": 0, "too_close_to_tell": 3}, "mean_difference": 0.0167, "mean_absolute_difference_as_percent_of_the_mean_size": null, "mean_absolute_difference_in_changes_between_members_as_percent_of_their_mean_size": null}}}]}